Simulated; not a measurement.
{"formula": "Ra2CuHgO4", "space_group": "P4/mmm", "property": "refractive index and optical absorption", "method": {"name": "r²SCAN by independent particles, moved to HSE06's gap, without excitons, local fields, phonons or spin–orbit coupling", "program": "dft", "known_error": "We have no test on magnets, and in our tests on 54 other crystals with direct gaps over 1.2 eV, it missed the refractive index measured below the gap by 3% on average."}, "notes": ["The onsets share the error of HSE06's gap. In our tests on nine magnetic oxides of copper, HSE06's gap was always wider than the measured one, by 1.4 eV on average.", "The remaining notes are on the crystal's structure and ground state.", "One compound that might be among its lowest competing phases, Ra₈Cu₄Hg₄O₁₇ (structure by analogy, space group C2/m, with 33 atoms in its primitive cell), went uncalculated, so the energy above the hull may be too low.", "Nearly all the compounds of Ra from which the hull is built are copies of like elements' compounds, so a missing competing phase is likelier than usual.", "r²SCAN can choose the wrong magnetic order, or give one to a crystal that really has none."], "caution": "Some of these results are doubtful; see the notes after them.", "structure": {"cell": {"a": 3.948, "c": 9.866}, "sites": [["Ra", "2g", 0, 0, 0.2001], ["Cu", "1c", 0.5, 0.5, 0], ["Hg", "1d", 0.5, 0.5, 0.5], ["O", "2f", 0, 0.5, 0], ["O", "2h", 0.5, 0.5, 0.2999]], "relaxed_in": "r²SCAN", "starting_structure": "a guess, made by putting other elements into another crystal's structure, with its cell estimated from like compounds, by learned potentials and a fit to DFT's volumes"}, "values": {"refractive_index_at_long_wavelengths": 2.18, "electronic_permittivity": 4.77, "refractive_index_at_589_nm": 2.42, "refractive_index_at_589_nm_by_polarisation": {"across c": 2.51, "along c": 2.23}, "birefringence_at_long_wavelengths": 0.047, "birefringence_at_589_nm": 0.278, "abbe_number": null, "onset_of_direct_absorption_at_1_per_μm_eV": 2.73, "onset_above_band_gap_eV": 0.87, "onset_of_direct_absorption_at_10_per_μm_eV": 2.73, "direct_absorption_at_589_nm_per_μm": 0, "efficiency_of_an_ideal_solar_cell_0.5_μm_thick_by_direct_absorption_percent": 5.2}, "ground_state": {"method": "r²SCAN", "program": "dft", "energy_above_hull_meV_per_atom": 0, "magnetic_order": "antiferromagnetic"}, "notes_on_the_results": {"notes": ["Every transition is moved up by 1.54 eV, which makes the least direct gap 2.73 eV, as in HSE06. The band gap in HSE06 is 1.86 eV, and without phonons nothing is absorbed between the two.", "The transition across r²SCAN's least direct gap is forbidden or nearly so: its Kane energy 2|p|²/m is under 0.01 eV. The first transition at that point whose mean Kane energy is 1 eV or more lies 2.62 eV higher. But absorption is strong just above that gap, so the transition across the least direct gap doesn't describe the edge.", "Some polarisation reaches 1 per μm at 2.73 eV, and at 3.35 eV all of them do, a spread of 0.62 eV. By axis, it is first reached at 2.73 eV across c and 3.35 eV along c.", "Up to 10 eV, the mean ε₂, smoothed by 0.1 eV, has peaks of 7.6 at 2.8 eV, 2.6 at 5.4 eV and 5.8 at 7.9 eV.", "The mean index rises by 0.4790 from 656 to 486 nm, for an Abbe number of 3.0, which doesn't count, since the crystal absorbs at or near those wavelengths.", "Sunlight (AM1.5G) offers 17.9 mA/cm² above the band gap of 1.86 eV, of which a film 500 nm thick on a mirror, with no reflection at its front, absorbs 3.7 by direct transitions. With only the radiative loss of a perfect absorber with that gap, a film's efficiency would be 5.2%. With so indirect a gap a real film also absorbs with a phonon's help, as silicon does, and could be far more efficient. That is as uncertain as the absorption near the edge.", "The shift exceeds the gap that it corrects, so the strength of the absorption near the edge is uncertain. Where that absorption is strong, the index is uncertain too, even at long wavelengths. In a magnet one shift for all transitions is crude, and those within an ion's own shell, which colour many such crystals, are missing. If p, d or f levels of Hg form a band edge, spin–orbit coupling mixes them, which can brighten a weak or forbidden transition, though not one that parity forbids, and can shrink the spread between polarisations.", "The remaining notes are on the crystal's structure and ground state.", "Without a U, the gap in r²SCAN of a compound with moments on an open d shell can be several times too narrow."]}, "run_times": {"this_property": ["HSE06 single point with band energies (16 atoms, 25 k-points, bands at 4 k-points, spin-polarised): 62 s on 32 vCPUs (Intel Xeon).", "r²SCAN single point with independent-particle optics (16 atoms, 147 k-points, 80 empty bands, k·p interpolation between the k-points, spin-polarised): 17 min on 4 vCPUs (Intel Xeon).", "r²SCAN single point with independent-particle optics (16 atoms, 147 k-points, 1 k-point for the optics, 43 empty bands, spin-polarised): 14 s on 16 vCPUs (AMD EPYC).", "Together these used 1.8 vCPU-hours."]}}